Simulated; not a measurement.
{"formula": "CaNiPdP2", "space_group": "I-4m2", "property": "optical response and colour of a metal", "method": {"name": "r²SCAN", "program": "dft", "known_error": "In our tests on 21 metals, its reflectance near 633 nm missed the measured one by 4 percentage points in the median, but by 19 to 28 in copper, TiN and AuAl₂, and in an earlier test by 38 in VN."}, "notes": ["The spectrum is that of independent particles, without local fields or spin–orbit coupling. The free electrons' damping isn't calculated, but taken as 0.1 eV. The transitions between bands are smeared by 0.1 eV, and their lifetimes, which would smooth peaks and dips, are left out.", "A reflectance is a flat surface's at normal incidence, and the colour is that of its mirror reflection in daylight. They and ε are means over polarisations. The film is free-standing and has that mean ε, and the sunlight is AM1.5G. The sphere is far smaller than the wavelength, and a value for a range is a mean over photon energy. The dip is the lowest clear local minimum from 390 to 750 nm, and its place is only rough.", "The lowest plasmon is taken as the first energy at which ε₁ rises through zero with an ε₂ under 2, or under 5 if that zero is sharp. The strongest peak of energy loss can lie far higher. Over 8 eV ε₁ often grazes zero, so the plasmon can be many eV wide, and another zero could have counted. Its energy hasn't been tested against measurement."], "structure": {"cell": {"a": 4.025, "c": 9.533}, "sites": [["Ca", "2a", 0, 0, 0], ["Ni", "2c", 0, 0.5, 0.25], ["Pd", "2d", 0, 0.5, 0.75], ["P", "4e", 0, 0, 0.3831]], "relaxed_in": "r²SCAN", "starting_structure": "a calculated one from the Open Quantum Materials Database"}, "values": {"unscreened_plasma_energy_of_free_electrons_eV": 4.78, "least_unscreened_plasma_energy_over_polarisations_eV": 4.27, "polarisation_of_plasmon_and_onset": "along c", "lowest_plasmon_eV": 16.1, "interband_onset_eV": null, "reflectance_percent": {"450 nm": 40, "550 nm": 42, "633 nm": 41, "650 nm": 40}, "permittivity_at_633_nm": {"ε1": 1.7, "ε2": 12}, "dip_in_reflectance": {"wavelength_nm": 490, "reflectance_percent": 38}, "interband_ε2": {"0.5 eV": 25, "0.75 eV": 15, "1 eV": 16, "1.25 eV": 12, "1.5 eV": 12, "2 eV": 11, "3 eV": 12, "5 eV": 6.5}, "colour_CIELAB": {"L*": 70, "a*": 0, "b*": 2, "C*": 2}, "sunlight_absorbed_by_an_opaque_piece_percent": 51, "daylight_through_a_10_nm_film_percent": 42, "width_of_hyperbolic_range_eV": 0.0, "absorption_of_a_small_sphere_in_water_um2_per_um3": {"400 to 700 nm": 17, "700 to 1350 nm": 10}, "mean_interband_ε2_from_800_to_2500_nm": 15}, "ground_state": {"method": "r²SCAN", "program": "dft", "energy_above_hull_meV_per_atom": 49, "magnetic_order": "none"}, "notes_on_the_results": {"notes": ["The free electrons' plasma energy is 4.78 eV (4.3 across c and 5.7 along c). The plasmon is given for light polarised along c, where the crystal conducts best. That polarisation's ε₁ first rises through zero at 2.82 eV, but with an ε₂ of 8.0 that is too damped to count as a plasmon. The lowest zero that is sharp, or has little loss, is the plasmon at 16.10 eV.", "Up to 8 eV, the mean ε₂ of the transitions between bands has local peaks of 29 at 0.4 eV and 12 at 3.0 eV. For light polarised along c, the ε₂ of the transitions between bands is already over 1 at 0.3 eV, the lowest energy that is looked at, so no onset is given. A clear window, in which it stays under 1 just above the plasmon, is looked for only where the plasmon lies under 5 eV.", "At 633 nm, by axis, ε is 5.0 + 7.9i across c and −4.8 + 20i along c. Depending on the polarisation, it reflects 32% across c and 59% along c, a contrast of 27 points.", "The absorption of a small sphere of it in water has no strong, clear peak between 0.5 and 5 eV, but rises to 53 μm² per μm³ by 5 eV. The sphere's plasmon needs ε₁ near −3.5 and a small ε₂.", "From 1.34 eV to 2.81 eV, ε₁ is negative for one polarisation and positive for another, and that is the widest of several such stretches. But to count as hyperbolic it has to be larger in size than ε₂ in both, and no such range is 0.05 eV wide. Within that stretch it comes nearest at 2.28 eV, where ε is 5.7 + 8.1i across c and −7.3 + 11i along c."]}, "run_times": {"this_property": ["r²SCAN single point with independent-particle optics (5 atoms, 864 k-points, 69 bands, k·p interpolation between the k-points): 56 s on 4 vCPUs (AMD EPYC)."]}}